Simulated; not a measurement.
{"reaction": "Os(CO)5 → Os(CO)4 + CO", "what": "Loss of CO from pentacarbonylosmium as a neutral molecule, in the gas", "ligands": {"CO": "carbonyl"}, "about": "Each species is calculated as one uncharged molecule in vacuum, in its lowest form found, whatever its form in a real solid, liquid or vapour. Molecules are chosen to fill series, and some have never been made.", "series": ["Loss of CO from M(CO)5 as a neutral molecule, in the gas", "Loss of CO from Os(CO)ₙ as a neutral molecule, in the gas"], "method": {"program": "The DFT code, in Gaussian basis sets, with all electrons and scalar relativity (X2C).", "structures": "Shapes, conformers and spins were searched with the learned potential OrbMol-v2. The lowest few of each spin were then relaxed in PBE0-D3(BJ), which also gave the harmonic vibrations. That used x2c-TZVPPall on C and H, and the energies' basis on other atoms.", "energies": "Single points on those structures, each with a search for lower electronic states, in x2c-TZVPPall (quadruple zeta from K on) with added diffuse functions, and with no counterpoise correction. Open shells are unrestricted, and so is a singlet where that lowers it. Each species has the spin that is lowest in ωB97M-V, which is the main method. ωB97M(2) is a double hybrid. Its second-order term can fail badly for a partly filled d shell, above all in the first row.", "CCSD(T)": "On restricted Hartree–Fock orbitals, in x2c-TZVPPall, plus MP2's change on going to x2c-QZVPPall with added diffuse functions. Hf to Hg instead have cc-pwCVTZ-PP and cc-pwCVQZ-PP, with core potentials. The valence is correlated, with any shells just under it, and the rest is frozen. It isn't extrapolated to a complete basis.", "thermal_terms": "An ideal gas at 1 bar, of rigid rotors with PBE0-D3(BJ)'s unscaled harmonic vibrations. The entropy of modes under about 100 cm⁻¹ is damped by Grimme's formula. Only one conformer counts, so entropies and free energies of floppy molecules are rough. All the methods share these terms, and the spin–orbit shift.", "charges_and_bond_orders": "Intrinsic charges and spin populations come from the DFT code's own form of intrinsic atomic orbitals, and bond orders are Wiberg–Mayer indices in similar orbitals.", "spin_orbit_coupling": "Its shift is that of self-consistent two-component PBE0, in a triple-zeta basis with spin–orbit core potentials on heavy atoms. A light degenerate radical has its first-order lowering instead, and a free F, Cl or Br atom has its hydride's shift plus that lowering (an atom's from the DFT code's built-in PBE atom)."}, "check_against_measurements": "On 25 measured binding enthalpies of neutral ligands (mostly CO on transition metals, and amines and ethers on group 13), ωB97M-V is off by a mean of 13 kJ/mol (12%), and misses the marks that were set beforehand. Its changes between like molecules are 52% off, and 23 of the 27 clear ones have the right sign. The other methods' mean errors are PBE0-D3(BJ) 14% (a miss), r²SCAN-D4 17% (a miss), ωB97M(2) 27% (a miss), CCSD(T) 9.9% on 18. CCSD(T)'s leaves out 2 cases with a free Cu atom or opposed spins, withheld by a rule made after this check showed that such values can be far off.", "check_of_the_search": "Of 139 random reactions that were searched again, with 2.5 times the effort and other random starts, 0 of 263 species and 2 of 32 saddles came out over 4 kJ/mol lower. The largest fall in a barrier was 41 kJ/mol (13%). The reaction enthalpies moved by a mean of 0.1 kJ/mol (0.04%). That leaves out 1 whose repeat hadn't ended.", "doubts": ["Some of these results are doubtful; see the notes after them."], "products_less_reactants": {"enthalpy_at_298_K_kJ_per_mol": {"ωB97M-V": 172.2, "PBE0-D3(BJ)": 179.1, "r²SCAN-D4": 174.5, "ωB97M(2)": 173.2, "CCSD(T)": 151.1}, "agreement": "The 5 values agree on its sign. They span 28 kJ/mol, or 16% of ωB97M-V's.", "its_parts_kJ_per_mol": {"ωB97M-V electronic energy": 179.3, "spin–orbit shift": -0.4, "PBE0-D3(BJ) zero-point energy": -9.5, "heating to 298 K": 2.8}, "PBE0-D3(BJ)_entropy_at_298_K_J_per_mol_K": 161, "ωB97M-V_Gibbs_energy_at_1_bar_kJ_per_mol": {"298 K": 124, "500 K": 91, "700 K": 58}, "D3(BJ)_dispersion's_part_of_PBE0's_value_kJ_per_mol": 9.7}, "the_broken_bond_in_PBE0-D3(BJ)": {"ligand": "CO", "distances_Å": {"Os–C": 1.952}, "bond_order": 0.83, "relaxed_force_constant_N_per_m": 305, "ligand's_intrinsic_charge_e": -0.06, "ligand's_Bader_charge_e": -0.14, "electronic_energy_to_part_the_unrelaxed_fragments_kJ_per_mol": 275, "their_relaxation_afterwards_kJ_per_mol": {"the rest": -88, "the ligand": -1}}, "ceilings_on_the_rate": {"method": "A rough ceiling, as no path was searched: the equilibrium constant, times the rate at which the two products would rejoin if every collision of hard spheres 5 Å across did so, and at most kT/h. A barrier to rejoining, a change of spin or the need to line up makes the real rate lower, perhaps by powers of ten. It's the forward rate alone, in the high-pressure limit, so a small molecule at a reactor's pressure can be far slower, and a surface far faster. The rates aren't checked against measurements, and an error of 10 kJ/mol changes one 8-fold at 300 °C. The methods share their entropies, whose error can be tenfold too, and isn't in the spread.", "200 °C": {"log10_of_the_rate_per_s": {"ωB97M-V": -0.7, "PBE0-D3(BJ)": -1.4, "r²SCAN-D4": -0.9, "ωB97M(2)": -0.8, "CCSD(T)": 1.7}, "spread_across_methods_in_powers_of_ten": 3.1, "in_ωB97M-V": {"set_by": "the products' parting", "ΔH_kJ_per_mol": 171, "log10_of_the_prefactor_of_exp(−ΔH/RT)_per_s": 18.2}}, "300 °C": {"log10_of_the_rate_per_s": {"ωB97M-V": 2.6, "PBE0-D3(BJ)": 2.0, "r²SCAN-D4": 2.4, "ωB97M(2)": 2.5, "CCSD(T)": 4.6}, "spread_across_methods_in_powers_of_ten": 2.6, "in_ωB97M-V": {"set_by": "the products' parting", "ΔH_kJ_per_mol": 170, "log10_of_the_prefactor_of_exp(−ΔH/RT)_per_s": 18.1}}, "400 °C": {"log10_of_the_rate_per_s": {"ωB97M-V": 4.9, "PBE0-D3(BJ)": 4.4, "r²SCAN-D4": 4.8, "ωB97M(2)": 4.9, "CCSD(T)": 6.6}, "spread_across_methods_in_powers_of_ten": 2.2, "in_ωB97M-V": {"set_by": "the products' parting", "ΔH_kJ_per_mol": 169, "log10_of_the_prefactor_of_exp(−ΔH/RT)_per_s": 18.1}}}, "species": [{"species": "Os(CO)5", "name": "pentacarbonylosmium", "formula": "C5O5Os", "spin": "singlet", "spins_tried": ["singlet", "triplet"], "starts_relaxed": {"by the learned potential": 22, "by DFT, until clearly higher": 3}, "in_PBE0-D3(BJ)": {"bonds_to_the_centre": [{"ligand": "CO", "count": 2, "distances_Å": {"Os–C": 1.952}, "bond_order": 0.83, "relaxed_force_constant_N_per_m": 305, "ligand's_intrinsic_charge_e": -0.06}, {"ligand": "CO", "count": 3, "distances_Å": {"Os–C": 1.936}, "bond_order": 0.83, "relaxed_force_constant_N_per_m": 310, "ligand's_intrinsic_charge_e": -0.17}], "angles_degrees": {"C–Os–C": [90, 120, 180]}, "centre's_charge_e": {"intrinsic": 0.62, "Bader": 0.91}, "dipole_moment_D": 0.0, "highest_filled_level_eV": -7.21, "orbital_gap_eV": 5.57, "zero_point_energy_kJ_per_mol": 110.6, "entropy_at_298_K_J_per_mol_K": 440, "strongest_harmonic_infrared_bands_[cm⁻¹,km/mol]": [[434, 165], [578, 106], [622, 213], [2094, 2874], [2136, 1574]], "atoms_Å": "Os 0.000 0.000 0.000; C 0.672 0.214 -1.820; O 1.062 0.339 -2.878; C -1.818 0.090 -0.660; O -2.888 0.143 -1.049; C -0.672 -0.215 1.820; O -1.062 -0.339 2.878; C 0.899 -1.709 0.130; O 1.429 -2.717 0.207; C 0.919 1.619 0.530; O 1.460 2.573 0.842"}}, {"species": "Os(CO)4", "name": "tetracarbonylosmium", "formula": "C4O4Os", "spin": "singlet", "spins_tried": ["singlet", "triplet"], "starts_relaxed": {"by the learned potential": 22, "by DFT, until clearly higher": 2}, "in_PBE0-D3(BJ)": {"bonds_to_the_centre": [{"ligand": "CO", "count": 4, "distances_Å": {"Os–C": 1.922}, "bond_order": 0.95, "relaxed_force_constant_N_per_m": 250, "ligand's_intrinsic_charge_e": -0.07}], "angles_degrees": {"C–Os–C": [94, 148]}, "centre's_charge_e": {"intrinsic": 0.29, "Bader": 0.78}, "dipole_moment_D": 0.0, "highest_filled_level_eV": -7.1, "orbital_gap_eV": 3.6, "zero_point_energy_kJ_per_mol": 87.7, "entropy_at_298_K_J_per_mol_K": 404, "strongest_harmonic_infrared_bands_[cm⁻¹,km/mol]": [[382, 21], [444, 86], [591, 76], [2085, 3854], [2108, 557]], "atoms_Å": "Os 0.000 0.000 0.000; C -0.419 1.343 1.309; O -0.511 2.236 2.012; C 0.732 -1.230 1.283; O 0.997 -2.059 2.018; C -1.457 0.469 -1.162; O -2.407 0.582 -1.782; C 1.144 -0.583 -1.430; O 1.919 -0.759 -2.247"}}, {"species": "CO", "name": "carbon monoxide", "formula": "CO", "smiles": "[C-]#[O+]", "spin": "singlet"}], "notes_on_the_results": {"doubts": ["ωB97M-V is 30% from this reaction's measured enthalpy, which is 133 kJ/mol by the data of Luo, Bond Dissociation Energies, CRC Handbook of Chemistry and Physics (2010), Tables 2 to 4. Either may be at fault."]}, "run_times": ["search over shapes, conformers and spins, with the learned potential OrbMol-v2, 3 runs (2 to 11 atoms): 11 to 59 s each on 4 vCPUs (AMD EPYC, Intel Xeon).", "PBE0-D3(BJ) relaxations and vibrations, in the DFT code, 2 runs (9 to 11 atoms): 474 to 637 s each on 8 vCPUs (AMD EPYC).", "single points in four functionals, with PBE0's charges and bond orders, in the DFT code, 3 runs (9 to 11 atoms): 112 to 258 s each on 8 vCPUs (AMD EPYC).", "PBE0-D3(BJ) relaxation along soft imaginary modes, and vibrations, in the DFT code (9 atoms): 608 s on 8 vCPUs (AMD EPYC).", "PBE0-D3(BJ) relaxations and vibrations, in the DFT code (2 atoms): 6 s on 4 vCPUs (AMD EPYC).", "single points in four functionals, with PBE0's charges and bond orders, in the DFT code (2 atoms): 9 s on 4 vCPUs (AMD EPYC).", "PBE0 single points without and with spin–orbit coupling, in the DFT code (11 atoms): 9 s on 8 vCPUs (AMD EPYC).", "CCSD(T) in a triple-zeta basis, and MP2 in a quadruple-zeta one, in the DFT code, 2 runs (9 to 11 atoms): 324 to 342 s each on 16 vCPUs (AMD EPYC).", "PBE0 single points without and with spin–orbit coupling, in the DFT code, 2 runs (2 to 9 atoms): 3 to 13 s each on 4 vCPUs (AMD EPYC).", "CCSD(T) in a triple-zeta basis, and MP2 in a quadruple-zeta one, in the DFT code (2 atoms): 3 s on 4 vCPUs (AMD EPYC).", "PBE0-D3(BJ) single points of the two unrelaxed fragments, in the DFT code (9 atoms): 29 s on 4 vCPUs (AMD EPYC)."]}